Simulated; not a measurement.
{"formula": "Sc3CoIr2Sn3", "space_group": "P-62m", "property": "Mössbauer parameters", "of": {"nucleus": "193Ir"}, "method": {"name": "r²SCAN", "program": "dft", "known_error": "These runs use the DFT code's usual PAW data, as the ground state did."}, "notes": ["The hyperfine field rests on the calculated magnetic order, leaves out its orbital and dipolar parts, which can be as large, and isn't given as a value. It has hardly been tested at this nucleus, and may be several times off.", "Spin–orbit coupling is left out, which can move the gradients at and beside Ir and Sn. In our tests it moved some heavy elements' by next to nothing, and Bi's in Bi₂Se₃ by over half.", "The gradients are those of the magnetic state, whose order, uneven filling of the orbitals or slight distortion can give a site a gradient or an asymmetry that the structure's symmetry forbids.", "The remaining notes are on the crystal's structure and ground state.", "r²SCAN can give a metal moments that are too large, or that the real one lacks, and can choose the wrong order."], "caution": "The crystal's structure or ground state is in some doubt; see the notes after the results.", "values": {"sites": {"Ir": {"isomer_shift_mm_per_s": 0.49, "quadrupole_splitting_mm_per_s": 4.84, "Vzz_1e21_V_per_m2": 31.4, "asymmetry": 0.0, "Vzz_axis": "along c", "contact_hyperfine_field_T": null}}}, "structure": {"cell": {"a": 7.546, "c": 3.295}, "sites": [["Sc", "3f", 0.3948, 0, 0], ["Co", "1a", 0, 0, 0], ["Ir", "2d", "1/3", "2/3", 0.5], ["Sn", "3g", 0.7307, 0, 0.5]], "relaxed_in": "r²SCAN", "starting_structure": "a guess, made by putting other elements into another crystal's structure, and relaxing or resizing it with learned potentials"}, "ground_state": {"method": "r²SCAN", "program": "dft", "energy_above_hull_meV_per_atom": 0, "magnetic_order": "antiferromagnetic", "kind_of_order_is_decided_in_this_method": false}, "notes_on_the_results": {"notes": ["The parameters are for atoms at rest. Velocities are for the γ ray of 73 keV. The splitting has the sign of eQVzz, for the ground level's tabulated quadrupole moment Q of +751 mb (Stone, IAEA, INDC(NDS)-0833, 2021).", "At Ir the calculation gives a contact hyperfine field of size 3.0 T.", "By Löwdin's projections in the DFT code, Ir's d orbitals hold 8.16 electrons, and dxy + dx²−y² − (dxz + dyz)/2 − dz² is +0.10, with z along the axis of Vzz. These counts move charge from anions to cations, so they compare only between sites with like neighbours, and to about 0.03 electron. A positive imbalance makes Vzz more positive, but uneven p orbitals, which aren't counted, often outweigh it.", "The isomer shift is against Ir metal, from the density at the nucleus by a straight line that is fitted to the measured shifts of 7 sites. So few sites make the known error itself unsure, and five of them are complex ions, which we calculated in salts of our own choice.", "The remaining notes are on the crystal's structure and ground state.", "The magnetic order is undecided, since the lowest states are too close to rank with confidence."]}, "run_times": {"this_property": ["r²SCAN single point with electric field gradients (18 atoms, 600 k-points, spin-polarised): 2.5 min on 16 vCPUs (Intel Xeon).", "r²SCAN single point with electric field gradients on a coarser k-mesh as a check (18 atoms, 288 k-points, spin-polarised): 77 s on 16 vCPUs (Intel Xeon).", "r²SCAN single point (18 atoms, 360 k-points, spin-polarised): 96 s on 16 vCPUs (AMD EPYC).", "Together these used 86 vCPU-minutes."]}}